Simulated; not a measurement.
{"kind": "the pinning of a ferroelectric domain wall by a point defect", "material": "ZrO₂", "phase": "the polar orthorhombic phase (Pca2₁), with its long axis a, its polar and spacer layers of oxygen stacked along b, and its polar axis c. Its non-polar parent is taken as the cubic fluorite", "condition": "on its own relaxed lattice", "wall": "180° wall on (010), with the tetragonal pattern kept and the polar layers in register", "domains": "B is A under the operation (−a,b,−c) about a cation's site of the cubic fluorite. The tetragonal pattern is the oxygen columns' alternating shift along a.", "route": "As the wall moves, each oxygen stays within its own tetrahedron of cations.", "defect": "Y in place of Zr paired with a vacancy of O, with a charge of +1", "site": "at (0, 0, 0) and (−0.25, −0.25, 0.25) of the non-polar parent's cell. The oxygen's site has 3 cation neighbours in A and 3 in B", "method": "Plane-wave PAW DFT at 0 K, with no applied field and no zero-point energy, in our DFT code, whose builds are named with the runs below. The main method is r²SCAN+rVV10, on whose forces the structures were relaxed. The periodic cell has 264 sites and two walls, and is 56 Å long. Its vectors are held at the clean cell's, midway through a step. The defect repeats every 7.3 Å along the wall, one to 54 Å², and every energy is for that area. A uniform background balances its charge, with no correction. Its images make a charged sheet, whose field can attract a wall that is more polarisable than a domain. One wall was put at 4 places, 5.1 Å apart. At each, the defect began on its own site, wherever the switching had carried that, and its diffusion wasn't searched. Deep in a domain the defect lies 15.9 Å or more from either wall. Each time DFT relaxed it, the learned potential PET-MAD then relaxed 11 shaken copies, and DFT tried the lowest other forms that it found, and those from the wall's other places, if any. PET-MAD also relaxed up to 21 starts each time with one nearby oxygen moved by about 1 Å. DFT tried up to three low forms from those, and any like forms from the other places, short of a hop, which lowered none of the structures. Switching carries one part of the defect along, and a wall that leaves it behind wasn't calculated. A wall's stated distance leaves out any slide or lean of under a fifth of a step. At its lowest place, the host's moves and any empty site count from a clean cell whose wall lies only about there, which can shift them by 0.1 Å or more. A climbing elastic band joins each place to the next. It began on the clean wall's path, and on another too where PET-MAD found a lower one from other orders of the moving rows. The values in r²SCAN, PBEsol, LDA and HSE06 are single points on the main method's structures, stretched to each one's own lattice, which tend to agree better than separate relaxations would. At this wall the LDA can favour the form halfway through a step, where it usually has no point. So its barriers, which count from a band's ends, can lie far under its highest climbs, as they did by 21 to 69% in three alloys that are rich in Zr. Our DFT code's energies are on a shifted 2×2×1 k-mesh, at a cutoff of 540 eV (510 in HSE06). Its search for lower electronic states was on for each of those points, which were closed shells, without spin.", "numerical_checks": "For 55 cases in AlN, GaN and ZnO, a cell of 1.5 or 2 times the area, with longer columns, changed 54 bindings by 0.012 eV on average (7% of their mean size, and 0.15 eV at most, though some under 0.04 eV rose by half or more), and one by 0.22 eV, or 46% (GaN's N vacancy with a charge of +3, which took another form in the wider cell). But the barrier through the defect, less the clean wall's, fell in 46 of the 47 that have one, on average by about 100% of its mean size, and in nine enough to change its sign. For three defects in PbTiO₃, at 2.25 times the area, those two changes were 27% and 87%. For six at HfO₂'s Pbca wall, at twice the area, they were 7% and 104%, and for a charged vacancy the second changed sign. At another of HfO₂'s (010) walls three bindings fell by 8 to 38%, most for a charged vacancy that had held the wall partway through a step. So barriers, and such bindings, hold only for the cell that is named. Other walls of fluorites, and the niobates, hadn't been compared so. In 16 cases VASP's bindings on the same structures differed by 4% on average. Three times as many shaken copies changed none of 15 defects in AlN, HfO₂ and PbTiO₃ by over 1 meV, but shakes can miss a lower form altogether. Only fluorites can have had such starts, and the method says if they did. ", "series": ["The 180° wall on (010), with the tetragonal pattern kept and the polar layers in register, moving so that each oxygen stays within its own tetrahedron of cations, in ZrO₂, on its own relaxed lattice, with a defect at (0, 0, 0) and (−0.25, −0.25, 0.25) of the non-polar parent's cell, in a supercell of 264 sites, changing the defect", "The 180° wall on (010), with the tetragonal pattern kept and the polar layers in register, moving so that each oxygen stays within its own tetrahedron of cations, with Y in place of a cation paired with a vacancy of O, with a charge of +1, at (0, 0, 0) and (−0.25, −0.25, 0.25) of the non-polar parent's cell, in a supercell of 264 sites, changing the crystal"], "lab_check": "No measured wall energy, barrier or binding energy was found for HfO₂ or ZrO₂, so these values are unchecked. Of the first twelve 180° walls calculated in Hf₀.₅Zr₀.₅O₂, the main method's lowest is the one that is locally Pbca, which is the one that has been imaged (PMC8814215). That is a weak test, since earlier calculations agree. A preprint's line scans find more La at two of HfO₂'s walls than in the domains (arXiv:2603.15041), and our mark, set beforehand, was that La paired with a vacancy binds by over 0.05 eV at more than half of the walls. It does so at four of the six that were calculated, one of them by only 0.07 eV, and the other two give no binding, since the vacancy hops. That too is weak, as it tests only a sign, and our rule for telling a hop was settled after those runs.", "doubts": ["Some of these results are doubtful; see the notes after them."], "frame": "The wall lies in the xy plane, with the domain A above it and B below, and a step moves it upwards, so that B grows. From the non-polar parent, A's cations are shifted against its anions towards +x, and B's towards −x, and at a 90° wall both towards +z as well. A row is a line of atoms along x.", "meanings": "The binding energy is how far the lowest of the wall's places lies below the defect deep in the domain that it prefers. It's about zero or negative for a defect that repels the wall. It's counted from the named site, and another may be far lower even in a domain. The highest climb is the largest rise from any place to a later one as the wall passes, where steps beyond those calculated are taken to have the clean barrier.", "binding_energy_eV": {"r²SCAN+rVV10": 1.08, "r²SCAN": 0.99, "PBEsol": 1.006, "LDA": 1.088, "HSE06": 0.971}, "energy_deep_in_B_less_that_deep_in_A_eV": {"r²SCAN+rVV10": 0.032, "r²SCAN": 0.042, "PBEsol": 0.034, "LDA": 0.014, "HSE06": 0.032}, "clean_wall's_barrier_eV": {"r²SCAN+rVV10": 0.096, "r²SCAN": 0.056, "PBEsol": 0.098, "LDA": 0.174, "HSE06": 0.041}, "highest_climb_to_pass_the_defect_upwards_and_downwards_eV": {"r²SCAN+rVV10": [1.208, 1.175], "r²SCAN": [1.089, 1.047], "PBEsol": [1.138, 1.104], "LDA": [1.276, 1.262], "HSE06": [1.044, 1.011]}, "agreement": "The methods agree on the sign of the defect's binding energy to the wall, and span 11% of the largest value. The methods agree on the sign of the highest climb to pass the defect, in the harder direction, less the clean wall's barrier, and span 10% of the largest value.", "as_the_wall_passes": {"states": ["defect deep in A", "wall 2.1 Å below the pair's middle", "defect deep in B"], "energies_eV": {"r²SCAN+rVV10": [0.0, -1.08, 0.032], "r²SCAN": [0.0, -0.99, 0.042], "PBEsol": [0.0, -1.006, 0.034], "LDA": [0.0, -1.088, 0.014], "HSE06": [0.0, -0.971, 0.032]}}, "in_r²SCAN+rVV10": {"clean_wall_energy_mJ_per_m2": 309, "single_domain": {"lattice_Å": {"a": 5.271, "b": 5.06, "c": 5.083}, "change_of_polarisation_as_the_wall_passes_by_Berry_phases_µC_per_cm2": 107.4}, "deep_in_A": {"Y in place of Zr": {"distances_to_the_nearest_counter_ions_Å": [2.18, 2.22, 2.22, 2.27, 2.29, 2.3, 2.75, 3.51], "Bader_charge": 2.22}, "a vacancy of O": {"distances_of_the_nearest_counter_ions_from_the_empty_site_Å": [2.1, 2.28, 2.39, 3.28]}, "from_the_first_part_to_the_second_Å": [0.81, -0.84, -1.75], "furthest_move_of_a_host_atom": "O, by 0.49 Å"}, "deep_in_B": {"Y in place of Zr": {"distances_to_the_nearest_counter_ions_Å": [2.2, 2.21, 2.23, 2.26, 2.27, 2.29, 2.61, 3.59], "Bader_charge": 2.24}, "a vacancy of O": {"distances_of_the_nearest_counter_ions_from_the_empty_site_Å": [2.16, 2.24, 2.44, 3.28]}, "from_the_first_part_to_the_second_Å": [1.82, -0.62, -0.98], "furthest_move_of_a_host_atom": "O, by 0.63 Å"}, "at_the_lowest_of_the_wall's_places": {"Y in place of Zr": {"distances_to_the_nearest_counter_ions_Å": [2.19, 2.21, 2.25, 2.26, 2.27, 2.39, 2.45, 3.53], "Bader_charge": 2.24}, "a vacancy of O": {"distances_of_the_nearest_counter_ions_from_the_empty_site_Å": [2.1, 2.33, 2.47, 2.77]}, "from_the_first_part_to_the_second_Å": [1.1, -1.07, -1.43], "furthest_move_of_a_host_atom": "O, by 0.37 Å"}}, "from_the_last_filled_level_to_the_first_empty_one_on_the_k-mesh_deep_in_A_deep_in_B_and_at_the_lowest_place_eV": {"about": "The charged sheet bends the bands across this cell, which can narrow these by 1 eV or more, and in a squat cell its images can widen them. So they're neither the crystal's gap nor a lone defect's level.", "r²SCAN+rVV10": [3.36, 3.67, 3.67], "HSE06": [4.39, 4.7, 4.7], "with_the_walls_and_no_defect": {"r²SCAN+rVV10": 4.56, "HSE06": 5.69}}, "structure_in_r²SCAN+rVV10": {"about": "The atoms within 3.9 Å of the first-named part of the defect at the lowest of the wall's places, in Å from it.", "atoms": ["Y 0.000 0.000 0.000", "O -1.321 -1.300 1.158", "O -1.346 1.058 -1.398", "O -1.230 1.351 1.313", "O 1.387 1.171 1.338", "O 1.309 -1.609 0.935", "O 1.302 1.408 -1.419", "O -1.169 -1.669 -1.352", "Zr -2.413 2.428 0.008", "Zr 2.565 -0.230 2.394", "O 0.775 -0.823 3.340", "Zr 0.025 -2.595 2.392", "Zr -2.541 -0.264 2.452", "Zr 0.048 2.656 2.422", "Zr 2.631 2.488 -0.015", "Zr -0.101 2.569 -2.620", "Zr -2.575 -0.044 -2.663", "Zr -2.452 -2.783 -0.015", "Zr 2.623 0.057 -2.789", "Zr -0.107 -2.827 -2.666"]}, "notes_on_the_results": {"doubts": ["At 3 of its places the flat wall was no minimum, and all or part of it moved with no barrier.", "The wall rested on only one side of the defect, so no band passes it, and the highest climb is only an estimate from the clean barrier."]}, "run_times": ["r²SCAN+rVV10 relaxation of the unit cell in our DFT code, with starts or steps proposed by the learned potential PET-MAD, and its Berry phases (12 atoms): 42 s on 8 vCPUs (AMD EPYC).", "r²SCAN+rVV10 relaxations and elastic bands of a clean wall in our DFT code, with starts or steps proposed by the learned potential PET-MAD and a rough term for long-range fields (132 atoms): 6,799 s on 16 vCPUs (Intel Xeon).", "r²SCAN+rVV10 single points in our DFT code, with a search for lower electronic states, 3 runs (132 to 264 atoms): 1,105 to 2,686 s each on 16 vCPUs (Intel Xeon, Intel Xeon 6975P-C).", "r²SCAN+rVV10 relaxations and elastic bands of the clean wall in the defect's cell, in our DFT code, with starts or steps proposed by the learned potential PET-MAD (264 atoms): 3,686 s on 32 vCPUs (Intel Xeon).", "r²SCAN+rVV10 relaxations of the defect with the wall at one place, in our DFT code, with starts or steps proposed by the learned potential PET-MAD, 6 runs (263 atoms): 620 to 1,085 s each on 16 vCPUs (AMD EPYC, Intel Xeon).", "r²SCAN+rVV10 relaxations in our DFT code, where the defect's forms at the wall's places differed, from each other's (263 atoms): 1,432 s on 16 vCPUs (AMD EPYC).", "a search by the learned potential PET-MAD for forms of the defect with one anion moved far, and r²SCAN+rVV10 relaxations in our DFT code of any low ones, 6 runs: 284 to 870 s each on 16 vCPUs (AMD EPYC, Intel Xeon).", "r²SCAN relaxation of the unit cell in our DFT code, with starts or steps proposed by the learned potential PET-MAD, and its Berry phases (12 atoms): 49 s on 8 vCPUs (AMD EPYC).", "r²SCAN single points in our DFT code, with a search for lower electronic states, 2 runs (263 to 264 atoms): 1,613 to 2,445 s each on 16 vCPUs (Intel Xeon).", "PBEsol relaxation of the unit cell in our DFT code, with starts or steps proposed by the learned potential PET-MAD, and its Berry phases (12 atoms): 51 s on 8 vCPUs (AMD EPYC).", "PBEsol single points in our DFT code, with a search for lower electronic states, 2 runs (263 to 264 atoms): 235 to 599 s each on 16 vCPUs (AMD EPYC, Intel Xeon).", "LDA relaxation of the unit cell in our DFT code, with starts or steps proposed by the learned potential PET-MAD, and its Berry phases (12 atoms): 42 s on 8 vCPUs (AMD EPYC).", "LDA single points in our DFT code, with a search for lower electronic states, 2 runs (263 to 264 atoms): 333 to 465 s each on 16 vCPUs (AMD EPYC, Intel Xeon).", "HSE06 relaxation of the unit cell in our DFT code, with starts or steps proposed by the learned potential PET-MAD (12 atoms): 51 s on 8 vCPUs (AMD EPYC).", "HSE06 single points in our DFT code, with a search for lower electronic states, 2 runs (263 to 264 atoms): 4,643 to 11,315 s each on 32 vCPUs (AMD EPYC, Intel Xeon)."]}